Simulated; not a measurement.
{"formula": "La2Cu3AuGa4", "space_group": "P-4m2", "property": "plasma frequency and Fermi velocity", "method": {"name": "r²SCAN", "program": "The DFT code and BoltzTraP2 26.3.1", "known_error": "In our tests on 28 metals, its plasma frequencies missed the measured ones by 13% in the median and were mostly too high, most of all in the magnets Fe and FeSn, at 1.7 and 2.6 times the measured."}, "notes": ["BoltzTraP2 interpolated the bands from 1768 irreducible k-points. The sums over the Fermi surface are at 300 K, without spin–orbit coupling. The plasma frequency is Drude's, unscreened. All electrons are taken to have one mean free path λ, which isn't calculated. Correlations that make electrons heavier are left out."], "values": {"plasma_frequency_eV": 4.89, "rms_fermi_velocity_1e5_m_per_s": 5.3, "resistivity_times_mean_free_path_1e-16_ohm_m2": 11.9, "lowest_plasma_frequency_eV": 4.16, "highest_plasma_frequency_eV": 5.22, "resistivity_times_mean_free_path_along_best_axis_1e-16_ohm_m2": 10.5, "resistivity_times_mean_free_path_along_worst_axis_1e-16_ohm_m2": 16.4}, "structure": {"cell": {"a": 4.308, "c": 10.195}, "sites": [["La", "2g", 0, 0.5, 0.2536], ["Cu", "1a", 0, 0, 0], ["Cu", "2g", 0, 0.5, 0.6239], ["Au", "1b", 0.5, 0.5, 0], ["Ga", "1c", 0.5, 0.5, 0.5], ["Ga", "1d", 0, 0, 0.5], ["Ga", "2g", 0, 0.5, 0.863]], "relaxed_in": "r²SCAN", "starting_structure": "a calculated one from the Alexandria database"}, "ground_state": {"method": "r²SCAN", "program": "dft", "energy_above_hull_meV_per_atom": 35, "magnetic_order": "none"}, "notes_on_the_results": {"notes": ["The plasma frequency is 5.22 eV in the ab plane and 4.16 along c, with a root mean square of 4.89. On their own k-mesh, these sums have 0.62 states per eV and atom at the Fermi level.", "The resistivity times λ is 10.5 × 10⁻¹⁶ Ω m² in the ab plane and 16.4 along c, with a harmonic mean of 11.9."]}, "run_times": {"this_property": ["r²SCAN single point with band energies (10 atoms, 256 k-points, bands at 50 k-points): 30 s on 4 vCPUs (AMD EPYC).", "r²SCAN single point with band energies, 9 runs (10 atoms, 256 k-points): from 17 s (bands at 126 k-points) to 52 s (bands at 884 k-points) on 16 vCPUs, summing to 5.2 min.", "BoltzTraP2, band interpolation and Boltzmann transport, 5 runs (10 atoms, 7 bands): from 8 s (50 irreducible k-points) to 30 s (1,768 irreducible k-points) on 4 vCPUs (AMD EPYC), summing to 64 s.", "Together these used 90 vCPU-minutes."]}}